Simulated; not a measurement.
{"formula": "Mg2Al2Se3S2", "space_group": "P-3m1", "property": "refractive index and optical absorption", "method": {"name": "r²SCAN+rVV10 by independent particles, moved to HSE06's gap, without excitons, local fields, phonons or spin–orbit coupling", "program": "dft", "known_error": "In our tests on 54 crystals with direct gaps over 1.2 eV, it missed the refractive index measured below the gap by 3% on average, while Abbe numbers were about a quarter too high, and absorption near the edge was often only half the measured."}, "notes": ["Local fields would lower the index and the absorption most for light polarised perpendicular to its layers. In our tests on four layered semiconductors, that index less the one within the layers was 0.2 to 0.6 too high, so a large birefringence may be half the real one, and a small one many times too small or of the wrong sign.", "The onsets share the error of HSE06's gap. In our tests on 150 semiconductors to which it gave 1 to 4 eV, HSE06 missed the measured gap by 0.3 eV on average, and was up to about 1 eV too narrow in ionic ones.", "The remaining notes are on the crystal's structure and ground state.", "The gap in r²SCAN+rVV10 is typically 20 to 30% too narrow, by our tests."], "caution": "Some of these results are doubtful; see the notes after them.", "values": {"refractive_index_at_long_wavelengths": 2.3, "electronic_permittivity": 5.3, "refractive_index_at_589_nm": 2.4, "refractive_index_at_589_nm_by_polarisation": {"across c": 2.4, "along c": 2.42}, "birefringence_at_long_wavelengths": 0.021, "birefringence_at_589_nm": 0.029, "abbe_number": null, "onset_of_direct_absorption_at_1_per_μm_eV": 3.46, "onset_above_band_gap_eV": 1.07, "onset_of_direct_absorption_at_10_per_μm_eV": 4.47, "direct_absorption_at_589_nm_per_μm": 0, "efficiency_of_an_ideal_solar_cell_0.5_μm_thick_by_direct_absorption_percent": 3.9}, "structure": {"cell": {"a": 3.814, "c": 15.684}, "sites": [["Mg", "2d", "1/3", "2/3", 0.1021], ["Al", "2d", "1/3", "2/3", 0.6762], ["Se", "1a", 0, 0, 0], ["Se", "2d", "1/3", "2/3", 0.3925], ["S", "2d", "1/3", "2/3", 0.8142]], "relaxed_in": "r²SCAN+rVV10", "starting_structure": "a calculated one, made by putting other elements into a structure from the Materials Project or the Crystallography Open Database and relaxing it with the learned potential PET-OMat"}, "ground_state": {"method": "r²SCAN+rVV10", "program": "dft", "energy_above_hull_meV_per_atom": 1, "magnetic_order": "none"}, "notes_on_the_results": {"notes": ["Every transition is moved up by 0.31 eV, which makes the least direct gap 2.39 eV, as in HSE06. That is also its band gap.", "The transition across r²SCAN+rVV10's least direct gap, at Γ, is weak: its Kane energy 2|p|²/m is 0.53 eV, as a mean over polarisations (0.79 across c and 0.00 along c). That is summed over the 2 transitions within about 0.03 eV of the lowest. The first transition at that point whose mean Kane energy is 1 eV or more lies 1.09 eV higher.", "Direct absorption that is under 1 per μm, but can still matter in a thick piece, begins at the least direct gap of 2.39 eV.", "Some polarisation reaches 1 per μm at 3.14 eV, and at 3.50 eV all of them do, a spread of 0.36 eV. By axis, it is first reached at 3.14 eV across c and 3.50 eV along c.", "Up to 9 eV, the mean ε₂, smoothed, has a peak of 13 at 6.1 eV.", "The mean index rises by 0.0815 from 656 to 486 nm, for an Abbe number of 17.2, which doesn't count, since the crystal absorbs at or near those wavelengths.", "Sunlight (AM1.5G) offers 7.6 mA/cm² above the band gap of 2.39 eV, of which a film 500 nm thick on a mirror, with no reflection at its front, absorbs 2.1. With only the radiative loss of a perfect absorber with that gap, a film's efficiency would be 3.9%.", "Spin–orbit coupling, which is left out, narrows the least direct gap by 0.14 eV, and may move the onsets by as much."]}, "run_times": {"this_property": ["HSE06 single point (9 atoms, 72 k-points): 12 s on 16 vCPUs (AMD EPYC).", "r²SCAN+rVV10 single point with independent-particle optics, 2 runs (9 atoms, 144 k-points): 20 s (1 k-point for the optics, 16 empty bands) and 3.4 min (38 empty bands) on 4 vCPUs (AMD EPYC).", "Together these used 18 vCPU-minutes."]}}